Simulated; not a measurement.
{"formula": "LaTi2Ga4", "space_group": "I4/mmm", "property": "magnetic moments under pressure", "method": {"name": "r²SCAN, from cells of slightly less and more volume with the shape and atoms relaxed, at 0 K", "program": "dft", "known_error": "In our tests of r²SCAN on three strongly magnetic metals, the net moment's fall with pressure was within 12% of the measured one in two of them, but three times too small in YFe₂, and in 29 crystals whose d ln m/d ln V was 1 or more, another meta-GGA found no magnetic order in half, and typically differed by a factor of two in the rest."}, "notes": ["The remaining notes are on the crystal's structure and ground state.", "r²SCAN can give a metal moments that are too large, or that the real one lacks, and can choose the wrong order."], "values": {"log_moment_slope_with_log_volume": 0.76, "hydrostatic_bulk_modulus_GPa": 90.5}, "structure": {"cell": {"a": 6.842, "c": 5.628}, "sites": [["La", "2a", 0, 0, 0], ["Ti", "4d", 0, 0.5, 0.25], ["Ga", "8h", 0.309, 0.309, 0]], "relaxed_in": "r²SCAN", "starting_structure": "a calculated one from the Alexandria database"}, "ground_state": {"method": "r²SCAN", "program": "dft", "energy_above_hull_meV_per_atom": 102, "magnetic_order": "antiferromagnetic"}, "notes_on_the_results": {"notes": ["With 2% less and more volume (steps of 0.02 in ln V), and the shape and atoms relaxed, in the same magnetic order, the pressure changes by +1.89 and −1.73 GPa, which is a bulk modulus of 90.5 GPa. Each 1% of volume changes a by 0.29% and c by 0.43%.", "The integral of the spin density's size, which is 0.42 μB per atom, changes by −1.48% when squeezed and by +1.54% when stretched, so d ln m/d ln V is 0.76."]}, "run_times": {"this_property": ["r²SCAN relaxation in a fixed cell, 5 runs (14 atoms, 300 k-points, spin-polarised): from 11 s (2 steps) to 34 s (1 step) on 16 vCPUs, summing to 2.0 min."]}}